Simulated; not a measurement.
{"material": "amorphous Ag₂₃Te₅₇Se₂₀", "family": "selector and phase-change alloys", "design": {"base": "Te", "second": "Se", "second_percent": 20, "third": "Ag", "third_percent": 23, "fourth": null, "fourth_percent": 0}, "nominal_atomic_percent": {"Ag": 23.0, "Se": 20.0, "Te": 57.0}, "method": "One cell of this glass, which learned potentials quenched from the melt and DFT then relaxed. One cell's values scatter about the glass's. The melts were cooled under a load, which was chosen to bring six trial glasses near their measured densities. So fast a quench leaves more disorder than a real glass has, and the composition may really crystallise or unmix. VASP then calculated the cells in r²SCAN+rVV10 at one k-point, without spin. A cell counts as relaxed if no force is over 0.15 eV/Å. A learned potential proposes how the ions follow a strain or a field, and directions in which it slides are pinned. That can leave one cell's modulus a fifth too high. The moduli are Voigt's averages, an upper bound. Neighbours are counted within 0.4 Å of the sum of their covalent radii but not across four-membered rings, and their means are over the atoms. The mean bond length averages each kind of bond's median. The formation energy is from the elements' crystals and molecules, whose runs had their own cutoff and k-meshes, with no correction. The electrons' responses are plain r²SCAN's. The spectrum is of independent electrons on a finer mesh, with the empty bands raised by HSE06's shift. Tauc's line is fitted where α is 100,000 to 400,000 per cm. The index is at 1550 nm, from that spectrum alone. The index leaves out the defects' absorption, below the Tauc gap or under 0.25 eV in r²SCAN. A nearly gapless cell's index can be a fifth from the others'.", "check_against_measurements": {"summary": "Against measurements on chalcogenide films and glasses, this method's mean error, and its root-mean-square error in a change, were: density 3% low and 4% (32 cases, and 1 with no value); Young's modulus 14% low and 20% (32 cases); index 7% high and 11% (18 cases); dielectric constant κ 4% high and 24% (8 cases, and 2 with no value); Tauc gap 22% low and 29% (27 cases). Over amorphous materials of all sorts, they were 1% high and 2% for 50 bond lengths, and 1% high and 13% for 53 coordination numbers. Between like materials the Tauc gap did no better than predicting no change. There were too few cases to judge dielectric constant κ. No formation energy or thermal conductivity was compared.", "properties": {"density": {"bar": "met", "least_change_taken_as_resolved": "10%"}, "Young's modulus": {"bar": "missed, with an error in a change of 20%, against a bar of 13% and 44% for predicting no change", "least_change_taken_as_resolved": "22%"}, "refractive index": {"bar": "missed, with an error in a change of 11%, against a bar of 3.5% and 22% for predicting no change", "least_change_taken_as_resolved": "13%"}, "mean bond length": {"bar": "missed, with an error in a change of 2.7% among films, against a bar of 2% and 22% for predicting no change", "least_change_taken_as_resolved": "4%"}, "mean coordination number": {"bar": "missed, with an error in a change of 13% (15% among films), against a bar of 10% and 69% for predicting no change", "least_change_taken_as_resolved": "17%"}}, "failed": {"Tauc gap, between like materials": "an error in a change of 29%, against a bar of 9% and 24% for predicting no change"}}, "atoms_in_the_cell": {"Ag": 22, "Se": 20, "Te": 56}, "density_g_per_cm3": 6.409, "youngs_modulus_gpa": 29.227, "mean_coordination": 3.735, "mean_bond_length_angstrom": 2.809, "formation_energy_ev_per_atom": 0.045, "bulk_modulus_gpa": 28.705, "shear_modulus_gpa": 10.985, "failures": [], "structure_from_the_learned_potential": {"cubic_cell_side_angstrom": 14.03, "positions_angstrom": {"Ag": [[2.104, 3.228, 6.823], [1.142, 8.761, 8.151], [10.974, 0.21, 7.231], [0.973, 3.46, 2.024], [0.977, 7.68, 1.635], [11.71, 0.598, 11.568], [5.757, 13.013, 10.184], [10.068, 11.025, 3.569], [7.013, 5.778, 1.197], [11.203, 12.99, 0.805], [7.078, 9.367, 8.887], [5.872, 13.61, 0.143], [6.146, 10.657, 0.282], [5.823, 9.104, 4.196], [13.307, 8.777, 3.742], [2.268, 1.008, 8.736], [9.287, 4.362, 11.787], [5.748, 1.905, 10.804], [4.469, 8.189, 0.021], [13.986, 4.538, 11.551], [0.25, 13.413, 4.03], [6.711, 1.187, 4.584]], "Se": [[9.118, 2.409, 1.208], [2.371, 10.991, 9.18], [1.193, 6.119, 13.431], [9.104, 1.532, 5.675], [5.056, 12.247, 2.379], [3.33, 2.866, 10.222], [8.838, 5.398, 3.892], [1.306, 6.015, 5.555], [12.479, 6.688, 10.331], [4.475, 5.937, 1.954], [6.049, 3.382, 13.004], [11.021, 7.693, 2.53], [5.26, 1.283, 6.819], [11.764, 3.244, 11.952], [6.405, 7.071, 12.678], [12.699, 3.01, 0.633], [9.16, 6.071, 13.751], [4.06, 0.899, 3.565], [8.594, 3.324, 7.068], [9.971, 0.939, 9.586]], "Te": [[8.428, 12.505, 0.077], [12.503, 2.745, 6.354], [2.999, 4.259, 0.167], [7.192, 3.356, 2.688], [12.369, 9.65, 6.333], [8.235, 11.409, 7.264], [9.718, 9.556, 1.272], [5.09, 6.222, 10.591], [11.539, 6.026, 0.619], [10.208, 5.117, 5.983], [11.469, 11.875, 12.04], [2.619, 11.422, 2.045], [3.703, 10.956, 12.947], [0.302, 11.702, 12.355], [10.775, 0.547, 3.123], [2.496, 11.948, 5.169], [3.313, 6.618, 8.011], [4.743, 3.916, 7.357], [1.509, 0.522, 1.859], [13.327, 12.653, 8.197], [11.772, 12.719, 5.007], [9.565, 9.359, 5.856], [5.101, 8.629, 6.998], [13.55, 6.417, 7.587], [3.715, 12.848, 7.889], [3.424, 8.686, 2.493], [4.536, 10.066, 10.299], [7.484, 9.483, 11.764], [1.579, 9.353, 5.457], [2.539, 7.741, 11.893], [12.993, 11.181, 2.246], [6.979, 6.917, 5.602], [5.028, 2.043, 1.121], [7.965, 12.967, 3.365], [8.167, 1.987, 12.818], [0.197, 0.056, 10.4], [4.85, 5.013, 4.563], [13.412, 0.574, 0.007], [3.926, 13.661, 12.214], [10.056, 8.098, 11.12], [7.494, 5.028, 9.706], [8.982, 7.212, 8.722], [2.728, 3.065, 4.142], [10.771, 3.389, 9.475], [11.674, 10.613, 9.406], [7.127, 0.956, 8.653], [1.165, 4.644, 9.039], [13.91, 8.841, 10.694], [12.295, 2.918, 3.491], [13.852, 5.87, 3.435], [8.415, 12.258, 11.261], [6.222, 11.699, 5.154], [1.779, 2.399, 12.232], [0.615, 0.939, 6.424], [13.518, 9.501, 0.089], [7.172, 8.604, 1.823]]}}, "structure_relaxed_by_dft": {"cubic_cell_side_angstrom": 14.22, "positions_angstrom": {"Ag": [[2.208, 2.994, 7.095], [1.018, 8.926, 8.066], [11.0, 0.225, 7.252], [1.092, 3.339, 2.176], [0.987, 7.832, 1.715], [11.879, 0.663, 11.675], [6.031, 13.149, 10.059], [10.336, 11.299, 3.46], [7.176, 6.036, 1.304], [11.341, 13.282, 0.701], [7.17, 9.588, 8.969], [5.845, 13.781, 0.132], [6.164, 10.787, 0.253], [6.004, 9.159, 4.421], [13.46, 8.949, 3.831], [2.48, 0.883, 9.163], [9.454, 4.628, 12.238], [5.921, 1.971, 10.986], [4.469, 8.374, 14.014], [14.16, 4.585, 11.732], [0.212, 13.566, 4.108], [6.618, 1.316, 4.621]], "Se": [[9.211, 2.489, 1.152], [2.449, 11.187, 9.09], [1.136, 6.178, 13.638], [9.014, 1.597, 5.62], [5.111, 12.295, 2.384], [3.502, 2.881, 10.472], [8.786, 5.631, 3.99], [1.186, 5.975, 5.632], [12.763, 6.894, 10.478], [4.705, 5.929, 2.161], [6.069, 3.38, 13.234], [11.166, 7.972, 2.89], [5.358, 1.311, 7.013], [11.873, 3.332, 11.854], [6.523, 7.173, 12.911], [13.132, 3.165, 0.601], [9.425, 6.338, 14.185], [4.104, 0.918, 3.7], [8.84, 3.461, 7.042], [10.156, 0.964, 9.625]], "Te": [[8.47, 12.745, 0.109], [12.708, 2.524, 6.372], [2.932, 4.346, 0.113], [7.362, 3.452, 2.564], [12.331, 9.824, 6.496], [8.205, 11.746, 7.359], [9.853, 9.663, 1.345], [5.417, 6.298, 10.719], [11.364, 5.741, 1.498], [10.459, 5.205, 5.868], [11.658, 12.141, 12.256], [2.716, 11.389, 2.252], [3.841, 11.044, 12.902], [0.31, 12.042, 12.49], [10.773, 0.587, 2.989], [2.251, 11.688, 5.007], [3.215, 6.63, 8.265], [4.659, 4.139, 7.615], [1.428, 0.487, 1.853], [13.527, 12.726, 8.177], [11.802, 13.056, 4.99], [9.589, 9.754, 5.865], [5.091, 8.692, 7.204], [13.543, 6.325, 7.817], [4.035, 13.171, 7.984], [3.685, 8.44, 2.413], [4.317, 9.922, 10.246], [7.647, 9.629, 11.975], [1.535, 8.935, 5.366], [2.501, 7.759, 12.013], [13.113, 11.42, 2.318], [7.031, 6.925, 5.733], [5.081, 2.038, 1.122], [8.102, 13.19, 3.451], [8.241, 2.165, 12.672], [0.168, 14.209, 10.388], [4.903, 5.089, 4.819], [13.576, 0.695, 14.162], [4.203, 13.732, 12.141], [10.14, 8.374, 11.408], [7.905, 5.289, 9.866], [9.274, 7.556, 8.907], [2.763, 3.014, 4.327], [10.872, 3.44, 9.439], [11.852, 10.754, 9.572], [7.286, 1.185, 8.763], [1.067, 4.598, 9.112], [14.132, 9.054, 10.685], [12.51, 2.76, 3.534], [14.209, 5.781, 3.341], [8.5, 12.454, 11.477], [6.26, 11.835, 5.132], [1.916, 2.46, 12.451], [0.686, 0.787, 6.548], [13.789, 9.701, 0.216], [7.267, 8.85, 1.94]]}}, "run_times": ["melt and quench on the learned potential PET-MAD-S 1.6 (with VASP's single points, to correct its pressure), 6 runs (98 to 102 atoms): 6,426 to 10,810 s each on 4 vCPUs (AMD EPYC).", "r²SCAN+rVV10 relaxation in VASP, 6 runs (98 to 102 atoms): 1,014 to 2,532 s each on 16 vCPUs (AMD EPYC).", "a step, with no result, 3 runs: 131 to 201 s each on 16 vCPUs (AMD EPYC).", "r²SCAN+rVV10 elastic constants in VASP, with no result: 455 s on 16 vCPUs (AMD EPYC).", "HSE06 levels in VASP, 3 runs (98 to 102 atoms): 271 to 413 s each on 16 vCPUs (AMD EPYC).", "r²SCAN optical spectrum in VASP, 3 runs (98 to 102 atoms): 682 to 816 s each on 16 vCPUs (AMD EPYC, Intel Xeon).", "r²SCAN+rVV10 elastic constants in VASP, 4 runs (98 to 102 atoms): 1,104 to 1,585 s each on 16 vCPUs (AMD EPYC)."]}